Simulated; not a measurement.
{"formula": "Sb2Se3", "space_group": "Pnma", "property": "point defect", "of": {"defect": "Y on Sb's site", "site": ["Sb", "4c", 0.0302, 0.25, 0.1709]}, "method": {"name": "r²SCAN+rVV10 supercell at one k-point, searched from several starting structures in PBEsol, corrected for its size, and set against HSE06's band edges, with the energies of the states that are stable or nearly so from a larger supercell of 120 atoms", "program": "VASP 6.6.1, with our DFT code for the band edges and the permittivity, and pydefect 0.10.1 for the correction", "known_error": "This sort of defect wasn't checked systematically, but donors' levels deeper than 0.1 eV were 0.4 eV from measured ones on average, and anion vacancies' 0.6 eV; formation energies were 0.5 eV off for Schottky and Frenkel pairs, nearly all in halides, and a like calculation of neutral oxygen vacancies was 0.8 eV off; those tests had no larger supercell."}, "notes": ["The remaining notes are on the crystal's structure and ground state.", "Without spin–orbit coupling, a narrow gap in r²SCAN+rVV10 of a compound of Sb, Te, Hg or Tl can be too wide as well as too narrow."], "caution": "Some of these results are doubtful; see the notes after them.", "structure": {"cell": {"a": 12.011, "b": 3.989, "c": 11.603}, "sites": [["Sb", "4c", 0.0302, 0.25, 0.1709], ["Sb", "4c", 0.3552, 0.25, 0.9615], ["Se", "4c", 0.0531, 0.25, 0.6287], ["Se", "4c", 0.2104, 0.25, 0.306], ["Se", "4c", 0.3721, 0.25, 0.5542]], "relaxed_in": "r²SCAN+rVV10", "starting_structure": "a measured one from the Crystallography Open Database"}, "values": {"host_band_gap_eV": 1.41, "stable_charges": [2, 0], "further_charges_may_be_stable": true, "transition_levels": [{"charges": "+2/0", "above_valence_band_eV": 0.24, "below_conduction_band_eV": 1.17}], "formation_energy_with_fermi_level_at_valence_band_top_eV": {"+2": -0.26, "+1": 0.25, "0": 0.22}, "formation_energy_with_fermi_level_in_mid_gap_eV": 0.22, "growth_for_these_energies": {"favours_the_defect": "most", "chemical_potentials_from_elements_at_0_K_eV": {"Y": -4.76, "Sb": 0.0}, "in_equilibrium_with": ["solid Y₂Se₃ from the Materials Project"]}, "capture_of_a_carrier": {"charge_before": 2, "captures": "electron", "zero_phonon_line_eV": 0.9, "relaxation_energy_eV": null, "mean_phonon_energy_meV": null, "huang_rhys_factor": null, "classical_barrier_to_nonradiative_capture_eV": null, "emission_peak_if_radiative_eV": null, "emission_width_at_300_K_eV": null}}, "ground_state": {"method": "r²SCAN+rVV10", "program": "our DFT code", "energy_above_hull_meV_per_atom": 0, "magnetic_order": "none"}, "notes_on_the_results": {"notes": ["Charges from +2 to −2 were calculated, in a supercell of 60 atoms whose images lie 11.6 Å apart. There, at one mean-value k-point, away from Γ, VASP relaxed 61 defect structures with PBEsol, and then, with r²SCAN+rVV10, the best at each charge that the defect held. A relaxation stops, often at its first step in the second functional, once it is predicted to gain under 4 meV more in the first or 8 meV in the second, and that gain is counted. One that runs out of steps may have up to 50 meV left. The size correction (after Kumagai and Oba) uses a static permittivity of 13 to 111 by axis. Each of two sites of Sb had its own search through the charges. The numbers here are for the site Sb1, on which the defect costs least in r²SCAN+rVV10, to within 0.1 eV, in mid-gap.", "Aligned by the mean electrostatic potential, HSE06's valence-band top lies 0.17 eV below r²SCAN+rVV10's, and its conduction-band bottom 0.15 eV above r²SCAN+rVV10's, whose gap is 1.08 eV with the supercell's settings. These values leave out spin–orbit coupling, which narrows the ground state's gap by 0.08 eV. Unless it is said below, a deep level stays put while those edges move, so its depth changes by that edge's shift.", "With r²SCAN+rVV10, VASP also relaxed the states that are stable or nearly so in a larger supercell, of 120 atoms whose images lie 16.7 Å apart, and corrected them likewise. That changed their energies by +0.02 eV at +2, −0.06 eV at +1, −0.04 eV at 0, −0.06 eV at −1 and −0.07 eV at −2. The results include those changes, while the structures, the relaxation that follows a capture and any other state's energy are the first cell's. Counting from the valence-band top, the first cell alone gave (+2/0) at 0.27 eV; (0/−2) at 1.27 eV. Not all of that is settled.", "The level (+2/0) takes more than one electron at once (negative U), and there the charge +1 lies 0.27 eV higher.", "At a charge of 0, it has 7 Se at 2.88 to 3.37 Å, where Sb had 6 Se at 2.67 to 3.23 Å, and lies 0.4 Å off the site. At a charge of +2, it has 7 Se at 2.86 to 3.06 Å, where Sb had 6 Se at 2.67 to 3.23 Å, and lies 0.7 Å off the site, and one Se atom has moved 0.8 Å off its site, and two Se have formed a bond of 2.39 Å. At a charge of −2, it has 7 Se at 2.85 to 3.47 Å, where Sb had 6 Se at 2.67 to 3.23 Å, and lies 0.4 Å off the site, and 2 Sb atoms have moved 0.6 to 0.8 Å towards the defect's site.", "At a charge of +2 the defect can capture an electron from the conduction-band bottom, which frees 0.90 eV. The energy that the atoms then give to phonons is uncertain, since before they move the captured carrier may lie partly in a band, so it isn't given, and nor is what follows from it. Any error in HSE06's gap passes into these energies. This capture is at the level (+2/+1), 0.51 eV above the valence-band top and 0.90 eV below the conduction-band bottom. That isn't among the levels above, since the state at a charge of +1 misses being stable by 0.27 eV where it comes nearest. In that state, with one unpaired electron and 47% of the atoms' spin on seven Se, it has 7 Se at 2.89 to 3.26 Å, where Sb had 6 Se at 2.67 to 3.23 Å, and lies 0.5 Å off the site.", "That near the valence-band top, and at so high a charge, (+2/0) may not lie in the gap at all, given the error of the correction for the cell's size.", "The levels on the other site are only for information, and are from r²SCAN+rVV10's energies in the first supercell, counted from HSE06's valence-band top. On Sb2 it costs 0.10 eV more in mid-gap, and has (+2/0) at 0.20 eV.", "The last two holes at a charge of +2 were also put into the perfect crystal, in the first supercell, with their distortion, and relaxed as the defect was. Their level there is 0.06 eV above the valence-band top. The defect's own level can't be set directly against that, since its size correction puts the whole charge at the guest. With the guest and the pair corrected as two point charges instead, the defect binds each hole 0.21 eV more deeply than the perfect crystal does. The crystal may also hold a deeper pair of another kind, which wasn't sought. The last two electrons at a charge of −2 were also put into the perfect crystal, in the first supercell, with their distortion, and relaxed as the defect was. Their level there is 1.34 eV above the valence-band top. The defect's own level can't be set directly against that, since its size correction puts the whole charge at the guest. With the guest and the pair corrected as two point charges instead, the defect binds each electron 0.05 eV more deeply than the perfect crystal does. The crystal may also hold a deeper pair of another kind, which wasn't sought.", "At a charge of −2 the last two electrons are bound hardly more deeply, if at all, than a pair that the perfect crystal holds by itself. So they may well be the host's, and that charge isn't counted. Whether a charge more negative than 0 is stable isn't known, since that turns on an energy that this method can't give.", "These numbers aren't settled, and are only for information. With the Fermi level at the valence-band top, the formation energy came out at 1.82 eV at a charge of −1 and 2.73 eV at −2. Counted from the valence-band top, the runs put the level (0/−2) at 1.25 eV.", "With the Fermi level less than 0.13 eV above the valence-band top its energy is below zero, so it would form until it had pushed the Fermi level back.", "An electron that might trap itself beside it wasn't sought. This Y has its usual valence at a charge of 0, so at −2 the last electrons may be trapped on the host's atoms beside it. This Y has no valence electron left to give once the defect's charge is 0, so at +2 the further holes are on the host's atoms. Only the nearest neighbours are listed, so longer bonds may be left out. An element's sites are numbered in the order in which the structure lists them. Where Y has a partly filled d shell, its levels are less sure, since r²SCAN misplaces such a shell.", "This defect has no settled list of stable charges in HSE06 or DD-RSH-CAM, so the functionals aren't compared on those, or on whether it has donor or acceptor levels. The one level that can be compared is (+2/0): r²SCAN+rVV10 and HSE06 put it 17% and 24% of the way up their gaps, and differ by 7% of the gap. Levels that aren't settled in HSE06 or DD-RSH-CAM are left out of this comparison, and the functionals may differ more on those. These results aren't independent: each hybrid starts from r²SCAN+rVV10's structures and spins and tries no other charge, and r²SCAN+rVV10 takes HSE06's band edges."]}, "run_times": {"this_property": ["Our DFT code, r²SCAN single point (20 atoms, 20 k-points): 16 s on 4 vCPUs (AMD EPYC).", "Our DFT code, r²SCAN single point (20 atoms, 84 k-points): 13 s on 16 vCPUs (AMD EPYC).", "Our DFT code, r²SCAN single point with band energies, 3 runs (20 atoms, 20 k-points): from 10 s (bands at 41 k-points) to 18 s (bands at 59 k-points) on 16 vCPUs (AMD EPYC), summing to 44 s.", "Our DFT code, r²SCAN single point with band energies (20 atoms, 32 k-points, bands at 4 k-points): 24 s on 4 vCPUs (AMD EPYC).", "Our DFT code, HSE06 single point with band energies (20 atoms, 32 k-points, bands at 4 k-points): 4.3 min on 32 vCPUs (AMD EPYC).", "Our DFT code, r²SCAN DFPT Γ-point phonons, permittivity and Born charges with their ground state (20 atoms, 40 k-points, 240-point k-mesh for the density and further k-points of its own for the field's response): 8.1 min on 16 vCPUs (AMD EPYC).", "Our DFT code, r²SCAN DFPT Γ-point phonons with their ground state (20 atoms, 162 k-points): 3.9 min on 16 vCPUs (AMD EPYC).", "pydefect, finite-size charge corrections, 71 runs: 2 to 4 s each on 4 vCPUs, summing to 3.1 min.", "Its runs, timed or not, include those on the perfect crystal, and any on an element, but not those behind its hull of competing phases."]}}